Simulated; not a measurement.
{"formula": "TiRu6Ga5", "space_group": "Cmmm", "property": "plasma frequency and Fermi velocity", "method": {"name": "r²SCAN", "program": "The DFT code and BoltzTraP2 26.3.1", "known_error": "In our tests on 28 metals, its plasma frequencies missed the measured ones by 13% in the median and were mostly too high, most of all in the magnets Fe and FeSn, at 1.7 and 2.6 times the measured."}, "notes": ["BoltzTraP2 interpolated the bands from 4048 irreducible k-points. The sums over the Fermi surface are at 300 K, without spin–orbit coupling. The plasma frequency is Drude's, unscreened. All electrons are taken to have one mean free path λ, which isn't calculated. Correlations that make electrons heavier are left out."], "values": {"plasma_frequency_eV": 4.66, "rms_fermi_velocity_1e5_m_per_s": 3.81, "resistivity_times_mean_free_path_1e-16_ohm_m2": 9.92, "lowest_plasma_frequency_eV": 4.16, "highest_plasma_frequency_eV": 4.94, "resistivity_times_mean_free_path_along_best_axis_1e-16_ohm_m2": 9.01, "resistivity_times_mean_free_path_along_worst_axis_1e-16_ohm_m2": 11.8}, "structure": {"cell": {"a": 4.262, "b": 12.734, "c": 6.018}, "sites": [["Ti", "2a", 0, 0, 0], ["Ru", "4l", 0, 0.5, 0.2573], ["Ru", "8n", 0, 0.1697, 0.2503], ["Ga", "2d", 0, 0, 0.5], ["Ga", "4i", 0, 0.3383, 0], ["Ga", "4j", 0, 0.3345, 0.5]], "relaxed_in": "r²SCAN", "starting_structure": "a calculated one from the Alexandria database"}, "ground_state": {"method": "r²SCAN", "program": "dft", "energy_above_hull_meV_per_atom": 0, "magnetic_order": "none"}, "notes_on_the_results": {"notes": ["The plasma frequency is 4.94 eV along a, 4.85 along c and 4.16 along b, with a root mean square of 4.66. On their own k-mesh, these sums have 0.78 states per eV and atom at the Fermi level.", "The resistivity times λ is 9.01 × 10⁻¹⁶ Ω m² along c, 9.36 along a and 11.8 along b, with a harmonic mean of 9.92."]}, "run_times": {"this_property": ["r²SCAN single point with band energies, 13 runs (12 atoms, 270 k-points): from 9 s (bands at 88 k-points) to 28 s (bands at 1,012 k-points) on 16 vCPUs (AMD EPYC), summing to 4.7 min.", "BoltzTraP2, band interpolation and Boltzmann transport, 4 runs (12 atoms, 9 bands): from 5 s (88 irreducible k-points) to 13 s (1,463 irreducible k-points) on 4 vCPUs (AMD EPYC), summing to 31 s.", "BoltzTraP2, band interpolation and Boltzmann transport (12 atoms, 9 bands, 4,048 irreducible k-points): 56 s on 32 vCPUs (AMD EPYC).", "Together these used 1.8 vCPU-hours."]}}